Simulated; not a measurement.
{"formula": "MgPd2Au", "space_group": "P4/mmm", "property": "electric field gradients and quadrupole couplings", "method": {"name": "r²SCAN", "program": "our DFT code", "known_error": "These runs use's own PAW data, which differ from the ground state's."}, "notes": ["The gradients are for atoms at rest. Vzz is the tensor's principal value of largest size. A coupling is the size of eQVzz/h, for the isotope's tabulated quadrupole moment Q (Stone, IAEA, INDC(NDS)-0833, 2021).", "Spin–orbit coupling is left out, which can move the gradients at and beside Au. In our tests it moved some heavy elements' by next to nothing, and Bi's in Bi₂Se₃ by over half."], "caution": "Some of these results are doubtful; see the notes after them.", "values": {"sites": {"Mg": {"Vzz_1e21_V_per_m2": -0.34, "asymmetry": 0.0, "isotope": "25Mg", "quadrupole_coupling_size_MHz": 1.66, "highest_NQR_line_MHz": 0.497}, "Pd": {"Vzz_1e21_V_per_m2": -5.59, "asymmetry": 0.34, "isotope": "105Pd", "quadrupole_coupling_size_MHz": 89.2, "highest_NQR_line_MHz": 26.2}, "Au": {"Vzz_1e21_V_per_m2": -10.2, "asymmetry": 0.0, "Vzz_axis": "along c", "isotope": "197Au", "quadrupole_coupling_size_MHz": 135, "highest_NQR_line_MHz": 67.7}}}, "structure": {"cell": {"a": 4.065, "c": 3.829}, "sites": [["Mg", "1a", 0, 0, 0], ["Pd", "2e", 0, 0.5, 0.5], ["Au", "1c", 0.5, 0.5, 0]], "relaxed_in": "r²SCAN", "starting_structure": "a calculated one from the Open Quantum Materials Database"}, "ground_state": {"method": "r²SCAN", "program": "our DFT code", "energy_above_hull_meV_per_atom": 0, "magnetic_order": "none"}, "notes_on_the_results": {"notes": ["By Löwdin's projections in our DFT code, Au's d orbitals hold 9.77 electrons, and dxy + dx²−y² − (dxz + dyz)/2 − dz² is +0.02, with z along the axis of Vzz. These counts move charge from anions to cations, so they compare only between sites with like neighbours, and to about 0.03 electron. A positive imbalance makes Vzz more positive, but uneven p orbitals, which aren't counted, often outweigh it.", "The gradient at Pd is what is left of large parts that cancel. In our repeats of gradients over 0.3 × 10²¹ V/m² that passed our other checks, our DFT code's and VASP's sizes differed by over a quarter at 3 of 36 sites of Pd.", "The gradient at Au is less sure than the known error says. Those of linear gold(I) were 11 to 38% too small, and those of square-planar gold(III) up to 1.9 mm/s off, most of all where the measured one is near zero.", "At Mg and Pd, a coarser mesh of k-points may change the gradient by up to a quarter, or by 0.04 × 10²¹ V/m² where it is small.", "The remaining notes are on the crystal's structure and ground state.", "The crystal's relaxation began in space group Cmmm with 4 atoms in the primitive cell, and ended within 0.03 Å of the higher symmetry of space group P4/mmm."]}, "run_times": {"this_property": ["Our DFT code, r²SCAN single point with electric field gradients (4 atoms, 15,680 k-points): 60 s on 4 vCPUs (Intel Xeon).", "Our DFT code, r²SCAN single point with electric field gradients on a coarser k-mesh as a check (4 atoms, 5,880 k-points): 27 s on 4 vCPUs (Intel Xeon).", "Our DFT code, r²SCAN single point (4 atoms, 3,072 k-points): 43 s on 4 vCPUs (Intel Xeon).", "Together these used 8.7 vCPU-minutes."]}}